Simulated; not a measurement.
{"formula": "Sm2Tc2O7", "space_group": "Fd-3m", "property": "lattice thermal conductivity", "of": {"temperature_K": 300}, "method": {"name": "the phonons' Boltzmann equation with three-phonon, four-phonon and isotope scattering but none by spins, and wave-like tunnelling between branches, on forces from r²SCAN", "program": "Our DFT code, phono3py 4.13 and FourPhonon 1.3, with our own scripts for the force constants", "known_error": "In our test of r²SCAN near 300 K on 44 crystals that are bonded in three dimensions, it lay typically 13% above single crystals' measured values and 50% above polycrystals', and one in ten was off by a factor of 2. None of those was a metal or a magnet, or held hydrogen."}, "notes": ["The crystal is taken as perfectly ordered, and any mixing of its elements on one kind of site, as in a solid solution, would usually lower the conductivity, and greatly if their masses differ widely.", "The conductivity is a mean over directions, for the perfect lattice as it is at 0 K, whether or not that survives to this temperature.", "The force constants were fitted to the forces in 18 randomly displaced supercells, with Born charges found by perturbation theory in our DFT code with PBEsol+U, on the crystal as relaxed in that, with a U of 3.5 eV on Tc.", "The strongest bonds set the cubic forces' share, which says little of a loosely held atom.", "The carriers' medians are weighted by the heat that each mode carries, and that of the free path needn't be the product of the other two. These medians follow whichever modes still carry the heat, so more scattering can raise them.", "Branches are counted from the lowest at each wavevector.", "The phonons' mesh has 343 wavevectors, and a listed mode's share of the heat is that of all its equivalent wavevectors together. The modes nearest Γ also stand for the longer waves that the mesh misses, so their shares, and those of the lowest frequencies, depend on the mesh.", "Tunnelling between branches is in the conductivity, and is left out of the shares of the heat and of the medians.", "The 4f levels of Sm, which scatter phonons and hold heat in a real crystal, are left out.", "The heat capacity and the diffusivity too are the vibrations' alone.", "Tc is taken as one isotope, and the defects that radioactive decay leaves in a real crystal, which lower its conductivity, are left out.", "Wavevectors q are in the reciprocal axes of the conventional cell.", "Our tests of these vibrations against measurement had no crystal with a partly filled 4f shell in the core.", "The remaining notes are on the crystal's structure and ground state.", "Sm is calculated as trivalent, with its 4f electrons held in the core, so their moment and levels are left out. Its PAW file is pslibrary's, regenerated with an added f projector that was set by agreement with VASP.", "Sm's empty 4f level may really lie below the conduction band, and narrow the gap.", "r²SCAN can choose the wrong magnetic order, or give one to a crystal that really has none."], "caution": "The crystal's structure or ground state is in some doubt; see the notes after the results.", "structure": {"origin_choice": 2, "cell": {"a": 10.357}, "sites": [["Sm", "16c", 0, 0, 0], ["Tc", "16d", 0.5, 0.5, 0.5], ["O", "8a", 0.125, 0.125, 0.125], ["O", "48f", 0.4174, 0.125, 0.125]], "relaxed_in": "r²SCAN", "starting_structure": "a calculated one from the Materials Project"}, "values": {"conductivity_W_per_m_K": 4.0, "isotopically_pure_conductivity_W_per_m_K": 4.0, "conductivity_in_100_nm_grains_W_per_m_K": 2.6, "frequency_below_which_heat_is_carried_in_100_nm_grains_cm-1": {"50%": 71, "90%": 247}, "percent_of_heat_by_the_lowest_three_branches_in_100_nm_grains": 44, "lattice_thermal_diffusivity_mm2_per_s": 1.6, "isochoric_heat_capacity_MJ_per_m3_K": 2.57, "heat_carriers": {"median_free_path_nm": 48, "median_speed_km_per_s": 3.2, "median_lifetime_ps": 13, "percent_of_heat_capacity_that_carries_half_the_heat": 0.33}, "frequency_below_which_heat_is_carried_cm-1": {"50%": 54, "90%": 184}, "percent_of_heat_by_frequency_cm-1": {"0 to 50": 36, "50 to 100": 44, "100 to 150": 6, "150 to 200": 6, "200 to 250": 3, "250 to 300": 2, "over 300": 4}, "percent_of_heat_by_branch": {"1": 27, "2": 21, "3": 7, "4": 1, "5": 1, "6": 18, "7 to 66": 25}, "modes_that_carry_the_most_heat": [{"branch": 6, "at": "q = (2/7, 0, 0)", "equivalent_wavevectors": 6, "frequency_cm-1": 59, "speed_km_per_s": 6.1, "lifetime_ps": 25, "percent_of_heat": 11.7}, {"branch": 2, "at": "q = (1/7, 1/7, 1/7)", "equivalent_wavevectors": 8, "frequency_cm-1": 28, "speed_km_per_s": 3.3, "lifetime_ps": 57, "percent_of_heat": 11.0}, {"branch": 1, "at": "q = (1/7, 1/7, 1/7)", "equivalent_wavevectors": 8, "frequency_cm-1": 28, "speed_km_per_s": 3.3, "lifetime_ps": 57, "percent_of_heat": 11.0}, {"branch": 1, "at": "q = (2/7, 2/7, 0)", "equivalent_wavevectors": 12, "frequency_cm-1": 42, "speed_km_per_s": 2.8, "lifetime_ps": 40, "percent_of_heat": 6.5}, {"branch": 6, "at": "q = (2/7, 2/7, 0)", "equivalent_wavevectors": 12, "frequency_cm-1": 84, "speed_km_per_s": 5.7, "lifetime_ps": 9.8, "percent_of_heat": 6.4}, {"branch": 3, "at": "q = (1/7, 1/7, 1/7)", "equivalent_wavevectors": 8, "frequency_cm-1": 54, "speed_km_per_s": 6.5, "lifetime_ps": 7.1, "percent_of_heat": 5.3}, {"branch": 7, "at": "q = (3/7, 1/7, 1/7)", "equivalent_wavevectors": 24, "frequency_cm-1": 95, "speed_km_per_s": 5.0, "lifetime_ps": 5.0, "percent_of_heat": 4.5}, {"branch": 1, "at": "q = (3/7, 1/7, 1/7)", "equivalent_wavevectors": 24, "frequency_cm-1": 51, "speed_km_per_s": 2.9, "lifetime_ps": 14, "percent_of_heat": 4.2}], "heat_capacity_weighted_anharmonic_linewidth_percent_of_frequency": 3.4, "cubic_forces_at_classical_thermal_displacements_percent_of_harmonic": 14, "four_phonon_percent_of_heat_carrying_phonons_scattering": 13, "tunnelling_percent_of_conductivity": 12}, "ground_state": {"method": "r²SCAN", "program": "our DFT code", "energy_above_hull_meV_per_atom": 0, "magnetic_order_without_4f_moments": "antiferromagnetic"}, "notes_on_the_results": {"notes": ["The forces are those of the antiferromagnetic state that was calculated, at 0 K. Its spins then have less symmetry than the crystal, so the fit averages the force constants over their domains, and misses the harmonic forces by 5.8%. Heat that the spins carry is left out, and so is their scattering of phonons. That scattering would lower the lattice's part, above all where the spins are disordered. In our test at 300 K, MnF₂, MnO and MnTe, and NiO and Fe₂O₃ with a U, came out at 0.7 to 1.4 times their measured conductivities, but Cr₂O₃ at 3.4 times.", "The conductivity would be 20% higher without four-phonon scattering, and unchanged in the relaxation-time approximation.", "Our own correction for the longest sound waves, which phono3py's mesh samples poorly, gives 19% of the conductivity.", "The grains' walls are taken to scatter every phonon. The conductivity in grains includes 0.48 W/(m K) of tunnelling, which was calculated again with the walls' scattering added to the modes' widths.", "Tunnelling isn't calculated again for the mean values without four-phonon scattering and with one isotope of each element, but is held at 0.48 W/(m K).", "By the fitted force constants, the lowest optical mode at Γ is 54 cm⁻¹, with 99% of its kinetic energy on Sm; and the lowest mode of the waves that double the cell, at L, is 59 cm⁻¹, moving the atoms mostly across the wavevector, with 100% of its kinetic energy on Sm. A mode can be low because its atoms are heavy, so these shares needn't show which atom is held most loosely.", "A separate calculation of its harmonic spectrum, by frozen waves, found no imaginary mode at its own wavevectors.", "The remaining notes are on the crystal's structure and ground state.", "In its magnetic order, a distortion shifts atoms by up to 0.02 Å, which is averaged out in the structure that is given.", "Without a U, the gap in r²SCAN of a compound with moments on an open d shell can be several times too narrow."]}, "run_times": {"this_property": ["Drawing of randomly displaced supercells: 1 s on 4 vCPUs (AMD EPYC).", "Our DFT code, r²SCAN single point, 4 runs (spin-polarised): from 50 s (132 atoms, 4 k-points) to 4.4 min (220 atoms, 6 k-points) on 16 vCPUs (AMD EPYC), summing to 10 min.", "Our DFT code, r²SCAN single point, 18 runs (spin-polarised): from 68 s (132 atoms, 6 k-points) to 7.6 min (220 atoms, 12 k-points) on 16 vCPUs (AMD EPYC), summing to 47 min.", "Our DFT code, PBEsol+U single point (44 atoms, 36 k-points, spin-polarised): 75 s on 4 vCPUs (AMD EPYC).", "Our DFT code, PBEsol+U single point (44 atoms, 72 k-points, spin-polarised): 50 s on 16 vCPUs (AMD EPYC).", "Our DFT code, PBEsol+U relaxation (44 atoms, 36 k-points, spin-polarised, 8 steps): 2.5 min on 16 vCPUs (AMD EPYC).", "Our DFT code, PBEsol+U single point with band energies, 2 runs (44 atoms, 72 k-points, spin-polarised): 75 s (bands at 6 k-points) and 2.4 min (bands at 29 k-points) on 16 vCPUs (AMD EPYC).", "Our DFT code, PBEsol+U DFPT permittivity and Born charges with their ground state (44 atoms, 36 k-points, 144-point k-mesh for the field's response in a reduced basis, spin-polarised): 8.0 min on 32 vCPUs (AMD EPYC).", "phono3py and FourPhonon, phonon Boltzmann transport with three-phonon scattering and randomly sampled four-phonon processes, after a fit of force constants to given forces (22 atoms, 343 three-phonon q-points): 1.8 min on 16 vCPUs (AMD EPYC).", "Together these used 22 vCPU-hours."]}}